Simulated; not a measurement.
{"formula": "ScVO4", "space_group": "I4_1/amd", "property": "vacancy", "of": {"defect": "O vacancy", "charge": 0}, "method": {"name": "r²SCAN supercell, relaxed in a fixed cell", "program": "dft", "known_error": "In 25 pure metals the vacancy's energy was 0.3 eV from the measured one on average and up to 1.1 eV off, and O's in twelve oxides 0.8 eV and up to 1.9; no alloy or metallic compound was checked, and of magnetic compounds only two oxides, whose O vacancies were 0.3 and 0.9 eV too high."}, "notes": ["It is in a supercell of 96 atoms that repeats every 11.4 Å.", "In the compound the chemical potential of O is at most its element's, and wherever it is lower, the vacancy costs less by as much.", "Only the neutral defect was calculated, though in a crystal with a gap a charged one may cost less.", "The remaining notes are on the crystal's structure and ground state.", "In our tests on thirteen oxides of pentavalent V, the gap in r²SCAN was from 13% narrower than the measured one to 30% wider, and more often wider."], "values": {"formation_energy_with_its_atom_put_in_its_element_eV": 5.43, "the_same_with_no_atom_moved_eV": 5.73, "element_as": "O₂ molecules", "change_of_net_moment_muB": 0.0}, "structure": {"origin_choice": 2, "cell": {"a": 6.78, "c": 6.118}, "sites": [["Sc", "4a", 0, 0.75, 0.125], ["V", "4b", 0, 0.25, 0.375], ["O", "16h", 0, 0.0571, 0.197]], "relaxed_in": "r²SCAN", "starting_structure": "a measured one from the Crystallography Open Database"}, "ground_state": {"method": "r²SCAN", "program": "dft", "energy_above_hull_meV_per_atom": 0, "magnetic_order": "none"}, "notes_on_the_results": {"notes": ["Relaxing moves the nearest atom, V, by 0.09 Å outwards.", "The crystal's gap in r²SCAN is 3.02 eV, and the vacancy leaves 2.0 electrons in levels about 0.3 eV under the conduction band. In so small a cell, the vacancy's energy can lie 0.5 eV from a lone one's.", "A learned potential (PET-OMat) gave DFT its first guess. It also pushed the atoms around this vacancy to look for other minima, and the lowest that it reached in that way led DFT to the same energy as another starting structure. A single point with spin on the lowest form without it kept its moment, but lay higher, so that form was also relaxed with spin. As its net moment died, it was relaxed again with that held at first. That gave no clearly lower form."]}, "run_times": {"this_property": ["The learned potential PET-OMat, relaxations of a supercell with a vacancy (95 atoms, 1 defect position): 3.8 min on 16 vCPUs (AMD EPYC).", "r²SCAN relaxation in a fixed cell, 5 runs (4 k-points): from 85 s (96 atoms, 5 steps) to 9.5 min (95 atoms, spin-polarised, 2 steps) on 16 vCPUs, summing to 25 min.", "r²SCAN single point, 6 runs (95 atoms): from 47 s to 70 s (both of those: 4 k-points, spin-polarised) on 16 vCPUs (AMD EPYC), summing to 6.2 min.", "r²SCAN single point, 4 runs: from 5 s (12 atoms, 32 k-points) to 25 min (95 atoms, 4 k-points, spin-polarised) on 4 vCPUs, summing to 42 min.", "Together these used 12 vCPU-hours.", "Its runs, timed or not, include those on the perfect crystal, but not any shared ones behind its element's energy."]}}